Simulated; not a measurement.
{"formula": "TiVO4", "space_group": "Pm", "property": "relaxed structure and formation energy", "method": {"name": "r²SCAN+U (U = 1.4 eV on Ti and 1 eV on V)", "program": "dft", "known_error": "On oxides and halides with a U in our tests, it missed measured formation enthalpies by 0.03 eV per atom and volumes by 1% on average. Its competing phases and elements may have used any of our builds. Put on one zero, their energies agreed within 0.13 meV per atom in nine of ten, but about one magnetic run in fifty ended in another state."}, "notes": ["A learned potential took the relaxation's first steps, and DFT finished it. No distortion of lower symmetry was looked for, except any that an order of spins or orbitals brings, so the crystal may be unstable against one.", "The hull is built from a list of measured and predicted phases of these elements, in the same method. Most of those were relaxed by a learned potential and then loosely by DFT, which in a few left the potential's cell as it was.", "The energies of the metals with a U, and of O₂, F₂ and Cl₂, each have a shift that is fitted to measured formation enthalpies.", "A label such as Ti1 counts that element's sites, in the structure's order.", "The formation energy is relative to Ti's fitted energy, V's fitted energy and O₂'s fitted energy.", "In our tests on six oxides and oxyhalides of Ti or V with one d electron, the gap in r²SCAN with a U was 0.1 to 0.7 eV too narrow in three, but about 0.8 too wide in the three whose measured gaps are only 0.1 to 0.2 eV.", "r²SCAN+U can choose the wrong magnetic order, or give one to a crystal that really has none.", "A U can give moments to a compound with one d electron that really has none, as it does the metal SrVO₃, and VO₂, whose ions really pair."], "caution": "Some of these results are doubtful; see the notes after them.", "structure": {"cell": {"a": 3.694, "b": 3.829, "c": 19.156, "beta": 90.35}, "sites": [["Ti", "1a", 0, 0, 0], ["Ti", "1a", 0.0137, 0, 0.5], ["Ti", "1b", 0.484, 0.5, 0.25], ["Ti", "1b", 0.5078, 0.5, 0.75], ["V", "1a", 0.4507, 0, 0.8685], ["V", "1a", 0.5468, 0, 0.3685], ["V", "1b", 0.9428, 0.5, 0.1185], ["V", "1b", 0.9585, 0.5, 0.6185], ["O", "1a", 0.0041, 0, 0.3884], ["O", "1a", 0.0071, 0, 0.5994], ["O", "1a", 0.4975, 0, 0.7694], ["O", "1a", 0.4945, 0, 0.9737], ["O", "1a", 0.4953, 0, 0.2694], ["O", "1a", 0.5085, 0, 0.4737], ["O", "1a", 0.9944, 0, 0.8885], ["O", "1a", 0.9909, 0, 0.0994], ["O", "1b", 0.4866, 0.5, 0.1385], ["O", "1b", 0.4968, 0.5, 0.3494], ["O", "1b", 0.5022, 0.5, 0.6385], ["O", "1b", 0.4987, 0.5, 0.8494], ["O", "1b", 0.9896, 0.5, 0.0194], ["O", "1b", 0.9876, 0.5, 0.2237], ["O", "1b", 1.0034, 0.5, 0.5194], ["O", "1b", 1.0023, 0.5, 0.7237]], "relaxed_in": "r²SCAN+U (U = 1.4 eV on Ti and 1 eV on V)", "before_relaxation": {"source": "a calculated one from the Alexandria database", "space_group": "Pm", "cell": {"a": 3.727, "b": 3.871, "c": 19.447, "beta": 90.24}, "sites": [["Ti", "1a", 0, 0, 0], ["Ti", "1a", 0.008, 0, 0.5], ["Ti", "1b", 0.4853, 0.5, 0.2499], ["Ti", "1b", 0.5053, 0.5, 0.75], ["V", "1a", 0.4628, 0, 0.869], ["V", "1a", 0.5303, 0, 0.3689], ["V", "1b", 0.957, 0.5, 0.1189], ["V", "1b", 0.968, 0.5, 0.6189], ["O", "1a", 0.0011, 0, 0.39], ["O", "1a", 0.0049, 0, 0.5991], ["O", "1a", 0.4945, 0, 0.7696], ["O", "1a", 0.4936, 0, 0.9744], ["O", "1a", 0.495, 0, 0.2695], ["O", "1a", 0.5032, 0, 0.4744], ["O", "1a", 0.9928, 0, 0.8901], ["O", "1a", 0.9939, 0, 0.0992], ["O", "1b", 0.4871, 0.5, 0.14], ["O", "1b", 0.4924, 0.5, 0.3491], ["O", "1b", 0.498, 0.5, 0.6401], ["O", "1b", 0.4996, 0.5, 0.8491], ["O", "1b", 0.9892, 0.5, 0.0196], ["O", "1b", 0.9888, 0.5, 0.2244], ["O", "1b", 0.999, 0.5, 0.5195], ["O", "1b", 0.9988, 0.5, 0.7244]]}}, "values": {"formation_energy_eV_per_atom": -2.855, "energy_above_hull_meV_per_atom": 28, "band_gap_eV": 0.95, "gap_is_direct": false, "least_direct_gap_eV": 1.24, "density_g_per_cm3": 3.99, "volume_Å3_per_atom": 11.29, "magnetic_order": "ferromagnetic", "kind_of_order_is_decided_in_this_method": false, "net_moment_μB_per_formula_unit": 1.0, "dimensions_of_bonding": 3, "is_polar": true, "nearest_neighbours_Å": {"V–O": 1.73, "Ti–O": 1.9}, "neighbours": {"Ti1, Ti2, Ti3 and Ti4": "6 O at 1.90 to 2.14 Å", "V1, V2, V3 and V4": "6 O at 1.73 to 2.04 Å [VO₆ octahedron, uneven bonds, angles 75 to 108°]", "O1, O7, O9 and O11": "2 V (1 at 1.73 and 1 at 2.04 Å) and 1 Ti at 2.14 Å", "O2, O8, O10 and O12": "1 Ti at 1.90 Å and 2 V at 1.96 Å", "O3, O4, O5, O6, O13, O14, O15 and O16": "1 V at 1.91 to 2.02 Å and 2 Ti at 1.90 to 1.95 Å"}, "shortest_distances_of_other_pairs_Å": {"Ti–V": 2.98, "Ti–Ti": 3.69, "V–V": 3.69}, "lowest_mixture_of_other_formulas": [{"formula": "TiO2", "space_group": "I4_1/amd", "share_of_atoms": 0.5, "formation_energy_eV_per_atom": -3.301, "structure_is_from": "the Materials Project"}, {"formula": "VO2", "space_group": "P2_1/c", "share_of_atoms": 0.5, "formation_energy_eV_per_atom": -2.465, "structure_is_from": "our own calculations"}], "energy_above_that_mixture_meV_per_atom": 28}, "notes_on_the_results": {"notes": ["Through its 6 O, each Ti shares edges with 4 V, and corners with 4 Ti (Ti–O–Ti 150 to 158°). Through its 6 O, each V shares edges with 4 Ti, and corners with 4 V (V–O–V 156°).", "Another structure of this formula, one from Alexandria in space group C2/m, lies 23 meV per atom below the crystal. That structure has a formation energy of −2.878 eV per atom and 11.7 Å³ per atom, and is listed with 12 atoms in its primitive cell. On its own mesh of k-points, that structure's gap is 1.2 eV in r²SCAN+U (a full calculation may find another magnetic order, and a gap that differs by about 1 eV).", "The TiO₂ in the mixture lies 8 meV per atom below its usual form, which is in space group P4_2/mnm (COD 9001681).", "Another structure of this formula, one from the Materials Project in space group P2_1/c, lies 27 meV per atom above the crystal.", "The magnetic order is undecided, since the lowest states are too close to rank with confidence.", "Occupations of the d shells' natural orbitals, out of 1 for each spin, with U = 1.4 eV on Ti and 1 eV on V: Ti1, majority 0.29, 0.28, 0.19 × 2, 0.14 and minority 0.28 × 2, 0.18, 0.17, 0.13; Ti2, majority 0.29, 0.28, 0.19 × 2, 0.13 and minority 0.28 × 2, 0.18, 0.17, 0.13; Ti3, majority 0.29, 0.28, 0.19 × 2, 0.13 and minority 0.28 × 2, 0.18, 0.17, 0.13; Ti4, majority 0.29, 0.28, 0.19 × 2, 0.14 and minority 0.28 × 2, 0.18, 0.17, 0.13. Other sites are left out.", "The electrons with a U may settle in several states, and this is the lowest that a search found in this cell.", "The band gap is indirect, from the zone-boundary point k = (0.5, 0.5, 0) to a point near k = (0, 0.2, 0). Both edges of the gap belong to the majority spin. The least direct gap within one spin lies at a point near k = (0, 0.27, 0). Here k is in the reciprocal axes of the conventional cell."]}, "run_times": {"relaxation_and_ground_state": ["The learned potential PET-OMat, first guess at the structure, which DFT may not use (24 atoms): 8 s on 4 vCPUs (AMD EPYC).", "r²SCAN+U single point, 13 runs (24 atoms): from 22 s (40 k-points, light settings) to 52 s (40 k-points, spin-polarised, light settings) on 4 vCPUs (AMD EPYC), summing to 7.6 min.", "r²SCAN+U single point, 38 runs (spin-polarised): from 14 s (24 atoms, 50 k-points, light settings) to 3.0 min (48 atoms, 100 k-points) on 16 vCPUs (AMD EPYC), summing to 26 min.", "r²SCAN+U search for the lowest filling of the orbitals, 2 runs (24 atoms, 18 k-points, spin-polarised, light settings): 38 to 95 s each on 4 vCPUs (AMD EPYC).", "r²SCAN+U relaxation, 2 runs (spin-polarised): 50 s (24 atoms, 64 k-points, 8 steps) and 74 s (48 atoms, 18 k-points, 9 steps) on 16 vCPUs (AMD EPYC).", "r²SCAN+U single point with band energies, 3 runs (24 atoms, 200 k-points, spin-polarised): from 51 s (bands at 9 k-points) to 83 s (bands at 123 k-points) on 16 vCPUs (AMD EPYC), summing to 3.3 min.", "Together these used 9.1 vCPU-hours."]}}